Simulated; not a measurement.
{"formula": "CsKS", "space_group": "Pnma", "property": "orbital make-up of the electronic states", "method": {"name": "r²SCAN+rVV10, with Löwdin's projections of the states", "program": "our DFT code", "known_error": "In our tests on 61 crystals, our DFT code and VASP agreed within 0.05 eV on a centre and 1 point on a share nine times in ten, but another choice of orbitals often changes a share by 10 to 60% of itself, and typically moves a centre by 0.1 eV, or by 0.3 for an early metal's d and 0.7 for a metal's p."}, "notes": ["Our DFT code projects the states on free atoms' orbitals, made orthogonal by Löwdin's method, and our own script averages over energy, so counts and shares are approximate.", "A shell's centre is the mean energy of the middle 80% of its filled states, over all its element's atoms, and its marks are the means around their 10% and 90% points. Its count includes its share of the bonds, so a formally empty shell has one too.", "Energies are from the valence-band top, and states are counted down to −17 eV. A shell may have gaps between its marks, so its centre is a mean and needn't be a level. Weight in a distant band can pull a mark far out, and the centre too.", "The shares of the highest filled and the lowest empty state are means over any states that are degenerate with them. Those within 0.3 eV can differ, since a flatter band nearby can outweigh that state.", "The empty d shell of Cs isn't projected on, so the other atoms' shares take in part of that weight.", "These states are calculated without spin–orbit coupling, which would split Cs 5p.", "The remaining notes are on the crystal's structure and ground state.", "The gap in r²SCAN+rVV10 is typically 20 to 30% too narrow, by our tests."], "caution": "Some of these results are doubtful; see the notes after them.", "structure": {"cell": {"a": 8.52, "b": 5.145, "c": 9.302}, "sites": [["Cs", "4c", 0.0164, 0.25, 0.1816], ["K", "4c", 0.1483, 0.25, 0.5771], ["S", "4c", 0.2783, 0.25, 0.8945]], "relaxed_in": "r²SCAN+rVV10", "starting_structure": "a calculated one from the Alexandria database"}, "values": {"filled_shells": {"Cs 5p": {"electrons_per_atom": 5.9, "centre_eV": -8.3, "lower_mark_eV": -8.6, "upper_mark_eV": -8.1}, "K 3p": {"electrons_per_atom": 6.0, "centre_eV": -13.28, "lower_mark_eV": -13.4, "upper_mark_eV": -13.2}, "S 3p": {"electrons_per_atom": 5.4, "centre_eV": -0.35, "lower_mark_eV": -0.7, "upper_mark_eV": -0.1}}, "shares_within_0.3_eV_of_the_valence_band_top_percent": {"S 3p": 93, "the rest": 7}, "shares_within_0.3_eV_of_the_conduction_band_bottom_percent": {"S 3p": 3, "the rest": 97}, "shares_of_the_highest_filled_state_percent": {"S 3p": 96, "the rest": 4}, "shares_of_the_lowest_empty_state_percent": {"the rest": 100}}, "ground_state": {"method": "r²SCAN+rVV10", "program": "our DFT code", "energy_above_hull_meV_per_atom": 0, "magnetic_order": "none"}, "notes_on_the_results": {"notes": ["The highest energy at which Cs 5p holds most of the states is −8.03 eV, and the next band begins 7.15 eV above that. The highest energy at which K 3p holds most of the states is −13.18 eV, and the next band begins 2.85 eV above that.", "The rest of the states lies in shells that aren't named, such as most elements' outer s, or in no orbital, as between the atoms. At the conduction-band bottom it is so large that the named shells are a poor description. Most metals' empty p shells aren't projected on, so their neighbours' counts and shares take in part of that weight.", "The remaining notes are on the crystal's structure and ground state.", "Learned potentials relaxed some other structures of this formula and put them higher, and DFT didn't calculate them, so one may still be lower."]}, "run_times": {"this_property": ["Our DFT code, r²SCAN+rVV10 single point with density of states (12 atoms, 45 k-points, 462-point k-mesh for the density of states): 33 s on 16 vCPUs (Intel Xeon)."]}}